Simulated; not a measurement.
{"formula": "Ce(NH3)6(BH4)3", "space_group": "P2_12_12", "property": "orbital make-up of the electronic states", "method": {"name": "r²SCAN+rVV10, with Löwdin's projections of the states", "program": "our DFT code", "known_error": "In our tests on 61 crystals, our DFT code and VASP agreed within 0.05 eV on a centre and 1 point on a share nine times in ten, but another choice of orbitals often changes a share by 10 to 60% of itself, and typically moves a centre by 0.1 eV, or by 0.3 for an early metal's d and 0.7 for a metal's p."}, "notes": ["Our DFT code projects the states on free atoms' orbitals, made orthogonal by Löwdin's method, and our own script averages over energy, so counts and shares are approximate.", "A shell's centre is the mean energy of the middle 80% of its filled states, over all its element's atoms, and its marks are the means around their 10% and 90% points. Its count includes its share of the bonds, so a formally empty shell has one too.", "What a shell has below the lowest energy that is counted, as in the 2s bands of N, O and F, is left out, so its count can be short.", "Energies are from the valence-band top, and states are counted down to −12 eV. A shell may have gaps between its marks, so its centre is a mean and needn't be a level. Weight in a distant band can pull a mark far out, and the centre too.", "The shares of the highest filled and the lowest empty state are means over any states that are degenerate with them. Those within 0.3 eV can differ, since a flatter band nearby can outweigh that state.", "Most metals' empty p shells aren't projected on, so their neighbours' counts and shares take in part of that weight.", "The d shell of Ce is wide enough to take in part of the neighbours' states, so its weight in the filled states can be too high.", "These states are calculated without spin–orbit coupling, which would split Ce 4f.", "The remaining notes are on the crystal's structure and ground state.", "r²SCAN leaves the 4f electron of trivalent Ce at the Fermi level, which can make an insulator a metal. A partly filled 4f shell has several states in r²SCAN, and a calculation can end in one that is up to 0.1 eV per atom above the lowest.", "r²SCAN+rVV10 can choose the wrong magnetic order, or give one to a crystal that really has none."], "caution": "The crystal's structure or ground state is in some doubt; see the notes after the results.", "structure": {"cell": {"a": 8.927, "b": 10.196, "c": 6.916}, "sites": [["N", "4c", 0.1438, 0.1406, 0.3698], ["N", "4c", 0.1689, 0.8302, 0.3071], ["N", "4c", 0.2088, 0.5335, 0.9796], ["H", "4c", 0.0089, 0.709, 0.7202], ["H", "4c", 0.0557, 0.1061, 0.7784], ["H", "4c", -0.012, 0.5967, 0.2929], ["H", "4c", 0.0559, 0.2385, 0.9881], ["H", "4c", 0.0969, 0.1429, 0.5042], ["H", "4c", 0.116, 0.7424, 0.3268], ["H", "4c", 0.1111, 0.5081, 0.4996], ["H", "4c", 0.1397, 0.4867, 0.885], ["H", "4c", 0.1374, 0.8277, 0.8823], ["H", "4c", 0.1792, 0.6297, 0.9705], ["H", "4c", 0.1743, 0.5035, 0.1129], ["H", "4c", 0.1924, 0.865, 0.4417], ["H", "4c", 0.1439, 0.2357, 0.3245], ["H", "4c", 0.2295, 0.3079, 0.7512], ["H", "4c", 0.2469, 0.6152, 0.6088], ["Ce", "2a", 0, 0, 0.1064], ["B", "2b", 0, 0.5, 0.3976], ["B", "4c", 0.0091, 0.7959, 0.8393]], "relaxed_in": "r²SCAN+rVV10", "starting_structure": "a calculated one from the Open Quantum Materials Database"}, "values": {"filled_shells": {"N 2p": {"electrons_per_atom": 4.3, "centre_eV": -6.96, "lower_mark_eV": -9.1, "upper_mark_eV": -3.8}, "H 1s": {"electrons_per_atom": 0.7, "centre_eV": -6.7, "lower_mark_eV": -9.7, "upper_mark_eV": -3.5}, "Ce 5d": {"electrons_per_atom": 1.3, "centre_eV": -4.86, "lower_mark_eV": -9.0, "upper_mark_eV": -3.8}, "Ce 4f": {"electrons_per_atom": 1.2, "centre_eV": -0.23, "lower_mark_eV": -3.2, "upper_mark_eV": 0.0}, "B 2p": {"electrons_per_atom": 2.8, "centre_eV": -4.05, "lower_mark_eV": -5.0, "upper_mark_eV": -3.3}}, "shares_within_0.3_eV_of_the_valence_band_top_percent": {"Ce 4f": 100}, "shares_within_0.3_eV_of_the_conduction_band_bottom_percent": {"Ce 4f": 97, "H 1s": 1}, "shares_of_the_highest_filled_state_percent": {"Ce 4f": 100}, "shares_of_the_lowest_empty_state_percent": {"Ce 4f": 98, "H 1s": 1}, "other_spins_edge_below_the_valence_band_top_eV": 3.21, "other_spins_edge_above_the_conduction_band_bottom_eV": 0.85, "top_and_bottom_have_opposite_spins": false}, "ground_state": {"method": "r²SCAN+rVV10", "program": "our DFT code", "energy_above_hull_meV_per_atom": 0, "magnetic_order": "ferromagnetic", "kind_of_order_is_decided_in_this_method": false}, "notes_on_the_results": {"notes": ["The remaining notes are on the crystal's structure and ground state.", "The magnetic order is undecided, since the lowest states are too close to rank with confidence.", "Beside the open 4f shell of trivalent Ce, the gap in r²SCAN+rVV10 usually opens at the 4f levels, and one of this size was typically a third of HSE06's in our tests."]}, "run_times": {"this_property": ["Our DFT code, r²SCAN+rVV10 single point with density of states (80 atoms, 36 k-points, 336-point k-mesh for the density of states, spin-polarised): 10 min on 16 vCPUs (Intel Xeon)."]}}